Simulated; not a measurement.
{"formula": "La3V2N6", "space_group": "I4/mmm", "property": "plasma frequency and Fermi velocity", "method": {"name": "r²SCAN", "program": "The DFT code and BoltzTraP2 26.3.1", "known_error": "In our tests on 28 metals, its plasma frequencies missed the measured ones by 13% in the median and were mostly too high, most of all in the magnets Fe and FeSn, at 1.7 and 2.6 times the measured."}, "notes": ["BoltzTraP2 interpolated the bands from 2299 irreducible k-points. The sums over the Fermi surface are at 300 K, without spin–orbit coupling. The plasma frequency is Drude's, unscreened. All electrons are taken to have one mean free path λ, which isn't calculated. Correlations that make electrons heavier are left out."], "values": {"plasma_frequency_eV": 2.6, "rms_fermi_velocity_1e5_m_per_s": 3.57, "resistivity_times_mean_free_path_1e-16_ohm_m2": 31.5, "lowest_plasma_frequency_eV": 0.69, "highest_plasma_frequency_eV": 3.14, "resistivity_times_mean_free_path_along_best_axis_1e-16_ohm_m2": 22.1, "resistivity_times_mean_free_path_along_worst_axis_1e-16_ohm_m2": 216}, "structure": {"cell": {"a": 3.898, "c": 20.02}, "sites": [["La", "2a", 0, 0, 0], ["La", "4e", 0, 0, 0.1773], ["V", "4e", 0, 0, 0.3964], ["N", "4e", 0, 0, 0.3071], ["N", "8g", 0, 0.5, 0.0872]], "relaxed_in": "r²SCAN", "starting_structure": "a measured one from the Crystallography Open Database"}, "ground_state": {"method": "r²SCAN", "program": "dft", "energy_above_hull_meV_per_atom": 0, "magnetic_order": "none"}, "notes_on_the_results": {"notes": ["The plasma frequency is 3.14 eV in the ab plane and 0.69 along c, with a root mean square of 2.60.", "The resistivity times λ is 22.1 × 10⁻¹⁶ Ω m² in the ab plane and 216 along c, with a harmonic mean of 31.5."]}, "run_times": {"this_property": ["r²SCAN single point with band energies (11 atoms, 288 k-points, bands at 65 k-points): 8 s on 4 vCPUs (AMD EPYC).", "r²SCAN single point with band energies, 9 runs (11 atoms, 288 k-points): from 10 s (bands at 157 k-points) to 33 s (bands at 1,150 k-points) on 16 vCPUs (AMD EPYC), summing to 2.5 min.", "BoltzTraP2, band interpolation and Boltzmann transport, 5 runs (11 atoms, 3 bands): from 2 s (65 irreducible k-points) to 26 s (2,299 irreducible k-points) on 4 vCPUs (Intel Xeon), summing to 41 s.", "Together these used 44 vCPU-minutes."]}}